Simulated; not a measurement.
{"formula": "CaMgTe2", "space_group": "R-3m", "property": "Seebeck coefficient against doping and temperature", "of": {"carriers": "holes"}, "method": {"name": "Boltzmann equation at a constant relaxation time, on HSE06's bands with spin–orbit coupling, as our own script fitted them to its levels and r²SCAN's", "program": "The DFT code and BoltzTraP2 26.3.1", "known_error": "In our only tests with gaps over 1 eV in r²SCAN, on three oxides and TiCoSb, whose gaps reach 2.2 eV, it fell short of all 14 measured coefficients, typically by a third."}, "notes": ["BoltzTraP2 interpolated the bands from 296 k-points that symmetry leaves distinct, and misses further points near the edges by about 1 meV.", "Each mass is that of one parabolic band with as many holes and the same conductivity or Seebeck coefficient.", "The values without an axis are for grains of all orientations side by side.", "While one sign of carrier conducts, the coefficient depends on how the relaxation time changes with energy, and not on its length. The second set of values has scattering in proportion to the density of states, which in doped crystals missed measurements by more, nearly always falling short, and sometimes had the wrong sign.", "The highest power factor is sought among the dopings of 10¹⁷ to 10²¹ per cm³ that give the coefficient the carriers' own sign, and leave the Fermi level within 0.5 eV of the gap.", "Doping only moves the Fermi level in the static crystal's bands, which is crude at 10²¹ per cm³. Phonon drag and polarons are left out, and whether the crystal can be so doped or so heated isn't calculated.", "The remaining notes are on the crystal's structure and ground state.", "The gap in r²SCAN+rVV10 is typically 20 to 30% too narrow, by our tests.", "With spin–orbit coupling a gap in r²SCAN+rVV10 is usually too narrow, so it needn't be nearer the real one than the gap without."], "caution": "Some of these results are doubtful; see the notes after them.", "structure": {"cell": {"a": 4.335, "c": 21.322}, "sites": [["Ca", "3a", 0, 0, 0], ["Mg", "3b", 0, 0, 0.5], ["Te", "6c", 0, 0, 0.2436]], "relaxed_in": "r²SCAN+rVV10", "starting_structure": "a calculated one from the Alexandria database"}, "values": {"net_doping_per_cm3": [1e+18, 1e+19, 1e+20, 1e+21], "seebeck_coefficient_microvolt_per_K": {"300 K": [443, 258, 116, 30], "600 K": [564, 369, 188, 59], "900 K": [625, 427, 237, 84]}, "seebeck_coefficient_with_scattering_by_density_of_states_microvolt_per_K": {"300 K": [343, 165, 70, 11], "600 K": [476, 283, 126, 24], "900 K": [546, 350, 171, 38]}, "seebeck_coefficient_by_axis_microvolt_per_K": {"a": {"300 K": [472, 284, 125, 31], "600 K": [581, 384, 196, 60], "900 K": [635, 437, 244, 86]}, "c": {"300 K": [415, 230, 102, 28], "600 K": [540, 346, 173, 55], "900 K": [607, 410, 224, 80]}}, "conductivity_over_relaxation_time_1e18_per_ohm_m_s": {"300 K": [0.049, 0.47, 4.3, 35], "600 K": [0.044, 0.43, 4.2, 34], "900 K": [0.041, 0.41, 4.0, 33]}, "conductivity_over_relaxation_time_by_axis_1e18_per_ohm_m_s": {"a": {"300 K": [0.037, 0.37, 4.0, 36], "600 K": [0.039, 0.39, 4.0, 35], "900 K": [0.039, 0.39, 3.9, 34]}, "c": {"300 K": [0.074, 0.68, 4.9, 33], "600 K": [0.053, 0.52, 4.6, 32], "900 K": [0.045, 0.44, 4.2, 31]}}, "fermi_level_below_the_valence_band_top_eV": {"300 K": [-0.06, 0.0, 0.1, 0.37], "600 K": [-0.19, -0.07, 0.07, 0.36], "900 K": [-0.35, -0.17, 0.03, 0.35]}, "conductivity_mass_in_electron_masses": {"300 K": [0.57, 0.59, 0.65, 0.81], "600 K": [0.64, 0.65, 0.67, 0.82], "900 K": [0.69, 0.69, 0.71, 0.86]}, "seebeck_mass_in_electron_masses": {"300 K": [0.68, 0.73, 0.93, 1.0], "600 K": [0.87, 0.88, 0.93, 0.99], "900 K": [0.92, 0.93, 0.94, 0.98]}, "highest_power_factor_over_relaxation_time_1e10_W_per_m_K2_s": {"300 K": 5.9, "600 K": 16, "900 K": 28}, "doping_at_that_power_factor_per_cm3": {"300 K": 1e+20, "600 K": 2e+20, "900 K": 4e+20}, "seebeck_coefficient_at_that_power_factor_microvolt_per_K": {"300 K": 108, "600 K": 138, "900 K": 144}, "gap_of_these_bands_eV": 2.1}, "ground_state": {"method": "r²SCAN+rVV10", "program": "dft", "energy_above_hull_meV_per_atom": 34, "magnetic_order": "none"}, "notes_on_the_results": {"notes": ["The bands are r²SCAN's, corrected by a fit to HSE06's own levels at 76 k-points. Near the edges the fit misses a point that is left out of it by about 14 meV, on average.", "The bands have a gap of 2.10 eV, against a gap of 1.94 eV in r²SCAN with spin–orbit coupling.", "Within 0.3 eV of their top, the valence bands have maxima at Γ (one valley) and at Γ (one valley, 0.06 eV lower). Near the conduction band's bottom the fit misses one of HSE06's own levels by 43 meV."]}, "run_times": {"this_property": ["r²SCAN single point, 2 runs (4 atoms): 5 s (108 k-points) and 7 s (392 k-points) on 4 vCPUs (AMD EPYC).", "r²SCAN single point with band energies, 2 runs (4 atoms, 108 k-points): 6 s (bands at 8 k-points) and 10 s (bands at 68 k-points) on 4 vCPUs (AMD EPYC).", "r²SCAN+SOC single point with band energies, 3 runs (4 atoms, 108 k-points): from 7 s (bands at 10 k-points) to 27 s (bands at 48 k-points) on 4 vCPUs, summing to 42 s.", "r²SCAN+SOC single point with band energies, 2 runs (4 atoms, 108 k-points): 10 s (bands at 173 k-points) and 11 s (bands at 138 k-points) on 16 vCPUs (AMD EPYC).", "Gaussian-process model of a hybrid's correction to the bands, 4 runs: 1 to 2 s each on 4 vCPUs (AMD EPYC), summing to 6 s.", "HSE06+SOC single point with band energies, 3 runs (4 atoms, 49 k-points, light settings): from 32 s (bands at 20 k-points) to 43 s (bands at 28 k-points) on 16 vCPUs (AMD EPYC), summing to 1.9 min.", "BoltzTraP2, band interpolation and Boltzmann transport (4 atoms, 6 bands, 296 irreducible k-points): 23 s on 4 vCPUs (AMD EPYC).", "BoltzTraP2, band interpolation and search for valleys (4 atoms, 6 bands, 296 irreducible k-points): 21 s on 4 vCPUs (AMD EPYC).", "Together these used 44 vCPU-minutes."]}}